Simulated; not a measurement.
{"formula": "MgZr2Ga2", "space_group": "P4/mbm", "property": "electric field gradients and quadrupole couplings", "method": {"name": "r²SCAN", "program": "our DFT code", "known_error": "In our tests on 74 crystals, 83 quadrupole couplings of various elements lay typically 10% from the measured ones, and within 25% four times in five, though small ones can be far off."}, "notes": ["The gradients are for atoms at rest. Vzz is the tensor's principal value of largest size. A coupling is the size of eQVzz/h, for the isotope's tabulated quadrupole moment Q (Stone, IAEA, INDC(NDS)-0833, 2021)."], "caution": "Some of these results are doubtful; see the notes after them.", "values": {"sites": {"Mg": {"Vzz_1e21_V_per_m2": 0.41, "asymmetry": 0.0, "isotope": "25Mg", "quadrupole_coupling_size_MHz": 1.96, "highest_NQR_line_MHz": 0.588}, "Zr": {"Vzz_1e21_V_per_m2": 6.97, "asymmetry": 0.54, "isotope": "91Zr", "quadrupole_coupling_size_MHz": 29.7, "highest_NQR_line_MHz": 8.46}, "Ga": {"Vzz_1e21_V_per_m2": -1.77, "asymmetry": 0.42, "Vzz_axis": "along c", "isotope": "69Ga", "quadrupole_coupling_size_MHz": 7.31, "highest_NQR_line_MHz": 3.76}}}, "structure": {"cell": {"a": 7.091, "c": 3.837}, "sites": [["Mg", "2a", 0, 0, 0], ["Zr", "4h", 0.1773, 0.6773, 0.5], ["Ga", "4g", 0.3768, 0.8768, 0]], "relaxed_in": "r²SCAN", "starting_structure": "a calculated one, made by putting other elements into a structure from the Materials Project or the Crystallography Open Database and relaxing it with the learned potential PET-OMat"}, "ground_state": {"method": "r²SCAN", "program": "our DFT code", "energy_above_hull_meV_per_atom": 8, "magnetic_order": "none"}, "repeats": [{"of": "a calculation of field gradients", "report": ["Electric field gradients at Ga, by VASP in r²SCAN, for the crystal at rest. Vzz is the tensor's principal value of largest size, in 10²¹ V/m², and η its asymmetry. C_Q is the size of eQVzz/h, for ⁶⁹Ga, which has spin 3/2 and Q = +171 mb. Every atom is held where it was in our DFT code's calculation of the field gradients.", "Ga: Vzz = −1.58 along c and η = 0.16, so ⁶⁹Ga has C_Q = 6.51 MHz and its NQR line at 3.27 MHz.", "Vzz at other sites: Mg +0.43, Zr +6.69.", "In our tests in r²SCAN, gradients of over 10²¹ V/m² differed between the two codes by 2.5% in the median, and by 14% or more at one site in ten.", "The number of sites follows from the structure, which the repeat holds, so it isn't checked."]}], "notes_on_the_results": {"notes": ["By Löwdin's projections, Ga's p orbital along the axis of Vzz holds 0.93 electrons, and the two across it 0.94 each on average. These counts move charge from anions to cations, so they compare only between sites with like neighbours, and to about 0.03 electron. In our tests an imbalance of under 0.2 electron followed the gradient poorly.", "At Mg and Zr, a coarser mesh of k-points may change the gradient by up to a quarter, or by 0.04 × 10²¹ V/m² where it is small."]}, "run_times": {"this_property": ["Our DFT code, r²SCAN single point with electric field gradients (10 atoms, 1,920 k-points): 16 s on 16 vCPUs (AMD EPYC).", "Our DFT code, r²SCAN single point with electric field gradients (10 atoms, 980 k-points): 33 s on 4 vCPUs (AMD EPYC).", "Our DFT code, r²SCAN single point (10 atoms, 448 k-points): 29 s on 4 vCPUs (AMD EPYC).", "Together these used 8.4 vCPU-minutes."]}}